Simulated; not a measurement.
{"formula": "HfSnS3", "space_group": "Pnma", "property": "point defect", "of": {"defect": "F on S's site", "site": ["S", "4c", 0.1723, 0.25, 0.4942]}, "method": {"name": "HSE06 supercell at one k-point, with the atoms held where r²SCAN+rVV10 left them after a search in PBEsol, and corrected for its size", "program": "VASP 6.6.1, with our DFT code for the band gap and the permittivities, and pydefect 0.10.1 for the correction"}, "notes": ["Charges from +1 to −1 were calculated, in a supercell of 60 atoms whose images lie 9.9 Å apart. There, at one mean-value k-point, away from Γ, VASP relaxed 13 defect structures with PBEsol, and then, with r²SCAN+rVV10, the best at each charge that the defect held. A relaxation stops, often at its first step in the second functional, once it is predicted to gain under 4 meV more in the first or 8 meV in the second, and that gain is counted. One that runs out of steps may have up to 50 meV left. The size correction (after Kumagai and Oba) uses a static permittivity of 15 to 28 by axis. Of three sites it is on the one that is lowest at a charge of +1, by 0.11 and 0.23 eV in PBEsol. Its other charges were started only there, and on another site its levels may differ.", "VASP then ran HSE06 on three of the defect's structures and on the perfect cell, with the atoms held. Those are the states that were stable in r²SCAN or might become so, and the hybrid hasn't tested any other charge. The valence-band top is the perfect cell's highest level, moved by r²SCAN's step from its k-point to the true top, and the gap of 1.7 eV is HSE06's by our DFT code. These values leave out spin–orbit coupling, which hardly changes the ground state's gap.", "Only the nearest neighbours are listed, so longer bonds may be left out.", "A shallow level's depth isn't the hybrid's own, since the model takes its mass and permittivity from the study in r²SCAN.", "The remaining notes are on the crystal's structure and ground state.", "The gap in r²SCAN+rVV10 is typically 20 to 30% too narrow, by our tests."], "values": {"host_band_gap_eV": 1.67, "stable_charges": [1, 0], "transition_levels": [{"charges": "+1/0", "above_valence_band_eV": 1.65, "below_conduction_band_eV": 0.02, "kind": "shallow donor"}]}, "structure": {"cell": {"a": 9.232, "b": 3.694, "c": 13.888}, "sites": [["Hf", "4c", 0.1604, 0.25, 0.0498], ["Sn", "4c", 0.0439, 0.25, 0.6712], ["S", "4c", 0.0142, 0.25, 0.8933], ["S", "4c", 0.1723, 0.25, 0.4942], ["S", "4c", 0.2691, 0.25, 0.2158]], "relaxed_in": "r²SCAN+rVV10", "starting_structure": "a measured one from the Crystallography Open Database"}, "ground_state": {"method": "r²SCAN+rVV10", "program": "our DFT code", "energy_above_hull_meV_per_atom": 0, "magnetic_order": "none"}, "notes_on_the_results": {"notes": ["As the Fermi level rises through the gap, the defect's charge goes from +1 to 0. (+1/0) is shallow: no deeper state of its electron was found, and a hydrogen-like model with a calculated band mass of 0.67 free-electron masses binds it by roughly 0.022 eV. No negative state was found to be stable in the gap (though the crossing (+1/−1) lies only 0.31 eV inside the conduction band).", "Counting from the valence-band top, the study from r²SCAN+rVV10's energies, in the same gap, has (+1/0) shallow, about 0.022 eV from the conduction-band bottom by a hydrogen-like model.", "At a charge of +1, it has 2 Hf at 2.14 Å, where S had 2 Hf at 2.53 Å and 1 Sn at 2.73 Å (of which 1 Sn is now 3.32 Å away), and lies 0.7 Å off the site."], "on_the_method": {"known_error": "Twenty donors' levels were 0.13 eV from measured ones on average, but the eight deeper than 0.1 eV were 0.3 off and the worst 1.2."}}, "run_times": {"this_property": ["Our DFT code, r²SCAN single point, 2 runs (20 atoms): 7 s (20 k-points) and 30 s (84 k-points) on 4 vCPUs (AMD EPYC).", "Our DFT code, r²SCAN single point with band energies, 2 runs (20 atoms, 20 k-points): 11 s (bands at 20 k-points) and 14 s (bands at 92 k-points) on 16 vCPUs (AMD EPYC).", "Our DFT code, HSE06 single point with band energies (20 atoms, 32 k-points, bands at 4 k-points): 3.8 min on 32 vCPUs (AMD EPYC).", "Our DFT code, r²SCAN single point with band energies (20 atoms, 48 k-points, bands at 4 k-points): 32 s on 4 vCPUs (AMD EPYC).", "Our DFT code, r²SCAN DFPT Γ-point phonons, permittivity and Born charges with their ground state (20 atoms, 60 k-points, further k-points of its own for the field's response): 3.5 min on 16 vCPUs (AMD EPYC).", "pydefect, finite-size charge corrections, 15 runs: 2 to 3 s each on 4 vCPUs, summing to 34 s.", "Its runs, timed or not, include those on the perfect crystal, and the semilocal search for the defect's structures."]}}